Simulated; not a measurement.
{"formula": "SrBiO3", "space_group": "P2_1/c", "property": "vacancy", "of": {"defect": "Sr vacancy", "charge": 0}, "method": {"name": "r²SCAN supercell, relaxed in a fixed cell", "program": "dft", "known_error": "In 25 pure metals the vacancy's energy was 0.3 eV from the measured one on average and up to 1.1 eV off, and five vacancies other than O's in compounds with a gap were 0.2 to 1.1 eV too low; no alloy or metallic compound was checked, and of magnetic compounds only two oxides, whose O vacancies were 0.3 and 0.9 eV too high."}, "notes": ["It is in a supercell of 80 atoms that repeats every 11.9 Å.", "In the compound the chemical potential of Sr is at most its element's, and wherever it is lower, the vacancy costs less by as much.", "Only the neutral defect was calculated, though in a crystal with a gap a charged one may cost less.", "The values leave out spin–orbit coupling.", "The remaining notes are on the crystal's structure and ground state.", "With spin–orbit coupling a gap in r²SCAN is usually too narrow, so it needn't be nearer the real one than the gap without."], "caution": "Some of these results are doubtful; see the notes after them.", "values": {"formation_energy_with_its_atom_put_in_its_element_eV": 7.38, "the_same_with_no_atom_moved_eV": 9.13, "element_as": "fcc Sr (space group Fm-3m, ferromagnetic in r²SCAN, unlike the real metal; the moments lower that metal by about 8 meV per Sr atom)", "change_of_net_moment_muB": 0.0}, "structure": {"cell": {"a": 5.947, "b": 6.128, "c": 10.363, "beta": 124.94}, "sites": [["Sr", "4e", 0.2366, 0.0502, 0.7507], ["Bi", "2a", 0, 0, 0], ["Bi", "2d", 0.5, 0, 0.5], ["O", "4e", 0.1298, 0.2154, 0.4413], ["O", "4e", 0.2345, 0.6932, 0.4476], ["O", "4e", 0.3419, 0.0417, 0.2376]], "relaxed_in": "r²SCAN", "starting_structure": "a measured one from the Crystallography Open Database"}, "ground_state": {"method": "r²SCAN", "program": "dft", "energy_above_hull_meV_per_atom": 0, "magnetic_order": "none"}, "notes_on_the_results": {"notes": ["Relaxing moves the nearest atoms: 6 O by 0.27 Å outwards on average. The only distance that shortens by 0.4 Å or more, to under 3.6 Å, is O–Sr, from 3.56 to 3.14 Å.", "The crystal's gap in r²SCAN is 0.72 eV, and the vacancy leaves 2.0 empty states about 0.2 eV above the valence band.", "Many real oxides, nitrides and halides trap a hole on one or two anions beside a cation's vacancy, and a functional without exact exchange tends to spread it. So such a vacancy's empty levels may lie much deeper in the gap, and nothing here shows that it is a shallow acceptor.", "A learned potential (PET-OMat) gave DFT its first guess, and found no other low minimum by pushing the atoms around this vacancy. From the undistorted crystal, DFT reached the same energy. Four further starting structures for DFT had a new bond between two of the vacancy's anions. Those gave no clearly lower form. Also relaxed: the same site from a starting structure with bonded anions, 2.15 eV higher (its largest move is O's 1.66 Å and its shortest new contact is O–O at 1.54 Å).", "The remaining notes are on the crystal's structure and ground state.", "Learned potentials relaxed some other structures of this formula and put them higher, and DFT didn't calculate them, so one may still be lower.", "At its size, the gap in r²SCAN is typically 20 to 40% too narrow, by our tests, and can be under half the real one."]}, "run_times": {"this_property": ["The learned potential PET-OMat, relaxations of a supercell with a vacancy (79 atoms, 1 defect position): 46 s on 16 vCPUs (Intel Xeon).", "r²SCAN relaxation in a fixed cell, 7 runs (2×2×2 k-mesh): from 50 s (79 atoms, 6 steps) to 99 s (79 atoms, 11 steps) on 16 vCPUs (AMD EPYC), summing to 8.4 min.", "r²SCAN single point, 15 runs: from 11 s (20 atoms, 144 k-points) to 2.2 min (79 atoms, 36 k-points) on 16 vCPUs (AMD EPYC), summing to 16 min.", "r²SCAN single point (20 atoms, 32 k-points): 14 s on 4 vCPUs (AMD EPYC).", "Together these used 6.8 vCPU-hours.", "Its runs, timed or not, include those on the perfect crystal, but not any shared ones behind its element's energy."]}}